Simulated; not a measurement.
{"formula": "URhSn", "space_group": "P-62m", "property": "a calculation that gave no result", "of": {"calculation": "a slab", "settings": {"faces": 3, "most_electrons": 2100, "hybrid_electrons": 1200, "states": true, "thickness": 12, "hybrid": false}, "face": "(0 0 0 1)"}, "method": {"name": "a slab, for the crystal as relaxed in r²SCAN", "program": "dft"}, "notes": ["The remaining notes are on the crystal's structure and ground state.", "A partly filled 5f shell has several states in r²SCAN, and a calculation can end in one that is up to 0.1 eV per atom above the lowest, with another gap and another ranking of the magnetic orders. In our tests, r²SCAN's volumes for metals with moments on uranium ran from 4% too small to 7% too large.", "DFT can miss strong correlation in the 5f bands of uranium, so the real states at the Fermi level may be quite different.", "r²SCAN can give a metal moments that are too large, or that the real one lacks, and can choose the wrong order."], "caution": "Some of these results are doubtful; see the notes after them.", "structure": {"cell": {"a": 7.388, "c": 4.072}, "sites": [["U", "3f", 0.4153, 0, 0], ["Rh", "1a", 0, 0, 0], ["Rh", "2d", "1/3", "2/3", 0.5], ["Sn", "3g", 0.7487, 0, 0.5]], "relaxed_in": "r²SCAN", "starting_structure": "a calculated one from the Materials Project"}, "ground_state": {"method": "r²SCAN", "program": "dft", "energy_above_hull_meV_per_atom": 0, "magnetic_order": "antiferromagnetic", "kind_of_order_is_decided_in_this_method": false}, "notes_on_the_results": {"notes": ["Those differ slightly, which adds to the error of any difference between the runs, and can by itself fail a check.", "The slab of (0 0 0 1) gave no values. A run needed more time or memory than it was given.", "The remaining notes are on the crystal's structure and ground state.", "Learned potentials relaxed some other structures of this formula and put them higher, and DFT didn't calculate them, so one may still be lower.", "The ground state's moments on uranium are the spins alone, without the orbital moments that spin–orbit coupling brings. The real moments on uranium, and their order, may be quite different, and in many such metals they vanish.", "The magnetic order is undecided, since the lowest states are too close to rank with confidence.", "In its magnetic order, a distortion strains the crystal by up to 0.2%, which is averaged out in the structure that is given."]}, "run_times": {"this_calculation": ["The learned potential PET-OMat, first guess at the structure, which DFT may not use (18 atoms): 13 s on 4 vCPUs (Intel Xeon).", "The learned potential PET-OMat, screening and relaxations of candidate slabs, 3 runs (at most 96 atoms): from 54 s (1 face) to 3.4 min (9 faces) on 16 vCPUs (AMD EPYC), summing to 6.1 min.", "r²SCAN relaxation in a fixed cell, 2 runs (36 atoms, 25 k-points, spin-polarised, cell with vacuum, 7 steps): 7.5 to 11 min each on 16 vCPUs (AMD EPYC).", "r²SCAN single point, 4 runs (spin-polarised): from 4.4 min to 11 min (both of those: 36 atoms, 49 k-points, cell with vacuum) on 16 vCPUs (AMD EPYC), summing to 32 min.", "r²SCAN relaxation in a fixed cell, with its SCF unconverged, 3 runs (spin-polarised, cell with vacuum): from 21 min (36 atoms, 25 k-points) to 3.9 h (54 atoms, 15 k-points, 3 steps) on 16 vCPUs (AMD EPYC), summing to 6.4 h.", "r²SCAN relaxation in a fixed cell (36 atoms, 25 k-points, spin-polarised, cell with vacuum, 11 steps): 3.7 h on 32 vCPUs (AMD EPYC).", "r²SCAN single point, with its SCF unconverged (36 atoms, 49 k-points, spin-polarised, cell with vacuum): 48 min on 16 vCPUs (AMD EPYC).", "r²SCAN single point (36 atoms, 49 k-points, spin-polarised, cell with vacuum): 69 min on 32 vCPUs (Intel Xeon).", "r²SCAN relaxation in a fixed cell, out of memory (54 atoms, 15 k-points, spin-polarised, cell with vacuum): 6 s on 32 vCPUs (AMD EPYC).", "Together these used 287 vCPU-hours."]}}